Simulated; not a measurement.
{"material": "Au(001) on ZnF₂(110) (rutile structure)", "family": "metal films on oxides and halides", "design": {"metal": "Au(001)", "substrate": "ZnF2(110)"}, "interface": "Au(001) on ZnF₂(110) (rutile structure)", "metal_structure": "fcc", "model": "A clean film on a clean face, at 0 K. It is strained to a common cell with at least six of its atoms to a layer, and never to a smaller one or a multiple of that, even where the two lattices match, so it usually meets the face at many different sites. The work of adhesion is the work to part them, or twice the metal's surface energy if that is less. The contact angle follows from it by the Young–Dupré equation.", "method": "r²SCAN+rVV10 with PAW at 450 eV, in the DFT code. The learned potential PET-MAD searched for the face's reconstruction and the film's placing, and DFT relaxed the lowest that it found, with the ceramic's lower half held and the film's outer layers rigid. There is no dipole correction. Each material's crystal and surface energy, and an insulator's band edges, were calculated once beforehand, and aren't among this design's timed runs.", "check_against_measurements": {"summary": "The work of adhesion was compared with published wetting, mostly read at second hand (Harding 1970, Ogino 1973, Li 1992, Gladkikh 2015, and others). Nearly all is of liquid drops, whose works were divided by 0.78, the median ratio of the liquids' measured tensions to the calculated surface energies. On 46 pairs, changes were 0.73 J/m² off, against 0.84 for predicting none, but changes of substrate alone were no better than predicting none, and Fe, Co and Ni on silica came out about 1 J/m² too low. So the least change is supported only for a change of metal. A single contact angle, fitted to all pairs, does better, at 0.60. Pairs that reacted in the laboratory were left out, though some are allowed here, such as Ti on MgO. The angle was not scored, and the height and the barrier are unchecked. Three pairs that were found later, on Y₂O₃ and BaTiO₃, were missed by 0.4 to 0.6 J/m², and leave those figures nearly as they are. Only 16 of the listed crystals were compared, so the rest are unchecked, as are films of Sb, Bi and compounds.", "properties": {"work of adhesion": {"bar": "missed, with an error in a change of 0.73 J/m² where at most 0.45 was allowed, and 73% of signs right where 80% were needed", "least_change_taken_as_resolved": "0.8 J/m²"}}, "failed": {"a work of adhesion's change between two substrates": "an error in a change of 0.68 J/m², against a bar of 0.45 and 0.60 for predicting no change"}}, "work_of_adhesion_J_per_m2": 0.55, "work_to_part_J_per_m2": 0.55, "work_to_part_before_sides_relax_J_per_m2": 0.68, "work_to_part_by_PET_MAD_J_per_m2": 0.3, "given_back_as_sides_relax_J_per_m2": {"film": 0.04, "ceramic": 0.08}, "contact_angle_degrees": 127, "metal_surface_energy_J_per_m2": 1.39, "ceramic_surface_energy_mean_of_both_faces_J_per_m2": 0.74, "first_layer_above_highest_ceramic_atom_angstrom": 2.09, "first_layer_to_nearest_ceramic_atom": {"Au–F": {"least_angstrom": 2.35, "mean_angstrom": 2.86, "film_atoms": 12, "film_atoms_near_the_least": 5, "near_means_within_angstrom": 0.35}, "Au–Zn": {"least_angstrom": 3.38, "mean_angstrom": 3.63, "film_atoms": 12, "film_atoms_near_the_least": 8, "near_means_within_angstrom": 0.35}}, "in_the_top_angstrom_of_a_cell_of_the_bare_face": "1 F", "area_angstrom2": 103.3, "film_principal_strains": [0.0564, -0.031], "angle_as_laid_between_film_shortest_in_plane_bond_and_face_shortest_repeat_degrees": 23.0, "k_mesh": [4, 2, 1], "electron_barrier_with_HSE06_edges_eV": 1.36, "ceramic_HSE06_gap_on_its_mesh_eV": 6.19, "barrier_range_over_the_middle_atoms_eV": 1.03, "barrier_definition": "The bulk's HSE06 conduction edge, lined up on the electrostatic potential at the slab's middle atoms, less the slab's r²SCAN+rVV10 Fermi level. The range is the span of those atoms' line-ups. That span is between single sites of a thin, relaxed slab, and isn't the mean's error. In 173 test designs the innermost atoms alone moved the mean by at most about 0.25 eV.", "bulk_HSE06_and_r2SCAN_edges_seconds_on_16_CPUs": 20, "crystals": ["ZnF₂ is indexed in P42/mnm, with a = 4.683 Å, c = 3.118 Å, as DFT relaxed it. It started from the Crystallography Open Database's entry 2103615, which PET-MAD relaxed first."], "structure_relaxed_by_PET_MAD": {"cell_angstrom": [[-6.623, 0.0, 0.0], [0.0, -15.592, 0.0], [0.0, 0.0, 28.639]], "elements": ["F", "F", "F", "F", "F", "F", "F", "F", "F", "F", "F", "F", "F", "F", "F", "Zn", "Zn", "Zn", "Zn", "Zn", "Zn", "Zn", "Zn", "Zn", "Zn", "F", "F", "F", "F", "F", "F", "F", "F", "F", "F", "F", "F", "F", "F", "F", "F", "F", "F", "F", "F", "Zn", "Zn", "Zn", "Zn", "Zn", "Zn", "Zn", "Zn", "Zn", "Zn", "F", "F", "F", "F", "F", "F", "F", "F", "F", "F", "F", "F", "F", "F", "F", "F", "F", "F", "F", "F", "Zn", "Zn", "Zn", "Zn", "Zn", "Zn", "Zn", "Zn", "Zn", "Zn", "F", "F", "F", "F", "F", "Au", "Au", "Au", "Au", "Au", "Au", "Au", "Au", "Au", "Au", "Au", "Au", "Au", "Au", "Au", "Au", "Au", "Au", "Au", "Au", "Au", "Au", "Au", "Au", "Au", "Au", "Au", "Au", "Au", "Au", "Au", "Au", "Au", "Au", "Au", "Au", "Au", "Au", "Au", "Au", "Au", "Au", "Au", "Au", "Au", "Au", "Au", "Au"], "positions_angstrom": [[-3.312, -12.477, 5.5], [-3.312, -9.358, 5.5], [-3.312, -6.24, 5.5], [-3.312, -3.122, 5.5], [-3.312, -0.003, 5.5], [-5.395, -10.916, 6.632], [-5.395, -7.797, 6.632], [-5.395, -4.679, 6.632], [-5.395, -1.56, 6.632], [-5.395, -14.034, 6.632], [-1.228, -10.916, 6.632], [-1.228, -7.797, 6.632], [-1.228, -4.679, 6.632], [-1.228, -1.56, 6.632], [-1.228, -14.034, 6.632], [-0.001, -12.475, 6.827], [-0.001, -9.356, 6.827], [-0.001, -6.238, 6.827], [-0.001, -3.12, 6.827], [-0.001, -0.001, 6.827], [-3.312, -10.917, 6.641], [-3.312, -7.799, 6.641], [-3.312, -4.68, 6.641], [-3.312, -1.562, 6.641], [-3.312, -14.036, 6.641], [-3.311, -12.475, 8.071], [-3.311, -9.356, 8.071], [-3.311, -6.238, 8.071], [-3.311, -3.12, 8.071], [-3.311, -0.001, 8.071], [-0.0, -12.474, 8.789], [-0.0, -9.355, 8.789], [-0.0, -6.237, 8.789], [-0.0, -3.119, 8.789], [-0.0, -0.0, 8.789], [-2.005, -10.914, 10.085], [-2.005, -7.796, 10.085], [-2.005, -4.678, 10.085], [-2.005, -1.559, 10.085], [-2.005, -14.033, 10.085], [-4.617, -10.914, 10.085], [-4.617, -7.796, 10.085], [-4.617, -4.678, 10.085], [-4.617, -1.559, 10.085], [-4.617, -14.033, 10.085], [-3.311, -12.474, 10.085], [-3.311, -9.355, 10.085], [-3.311, -6.237, 10.085], [-3.311, -3.118, 10.085], [-3.311, 0.0, 10.085], [0.0, -10.914, 10.085], [0.0, -7.796, 10.085], [0.0, -4.678, 10.085], [0.0, -1.559, 10.085], [0.0, -14.033, 10.085], [-0.001, -12.474, 11.442], [-0.003, -9.354, 11.437], [-0.002, -6.24, 11.444], [-0.001, -3.118, 11.447], [-0.001, -0.003, 11.44], [-3.308, -12.474, 12.132], [-3.308, -9.348, 12.143], [-3.312, -6.251, 12.141], [-3.306, -3.106, 12.141], [-3.309, -0.011, 12.144], [-5.377, -10.913, 13.599], [-5.377, -7.804, 13.611], [-5.373, -4.675, 13.592], [-5.373, -1.564, 13.62], [-5.369, -14.037, 13.593], [-1.246, -10.916, 13.597], [-1.245, -7.797, 13.622], [-1.246, -4.686, 13.597], [-1.241, -1.556, 13.619], [-1.24, -14.039, 13.606], [0.002, -12.476, 13.414], [-0.005, -9.358, 13.404], [0.008, -6.238, 13.418], [-0.006, -3.122, 13.422], [0.011, -0.002, 13.408], [-3.312, -10.905, 13.461], [-3.311, -7.807, 13.496], [-3.31, -4.679, 13.444], [-3.308, -1.555, 13.499], [-3.305, -14.045, 13.459], [-3.31, -12.478, 14.671], [-3.314, -9.37, 14.731], [-3.324, -6.23, 14.7], [-3.297, -3.136, 14.703], [-3.302, 0.007, 14.73], [-3.983, -3.516, 17.034], [-1.012, -2.215, 16.96], [-5.085, -0.889, 17.003], [-2.616, -6.083, 17.027], [-6.614, -4.797, 16.908], [-4.542, -9.993, 17.021], [-1.537, -8.717, 17.0], [-5.606, -7.383, 16.966], [-3.308, -12.599, 17.063], [-0.518, -11.315, 16.943], [-2.071, -15.195, 17.01], [-6.099, -13.882, 16.93], [-5.8, -2.873, 19.067], [-3.036, -1.546, 18.96], [-0.282, -0.242, 19.074], [-4.676, -5.476, 18.994], [-1.937, -4.117, 18.998], [-6.346, -9.353, 19.077], [-3.581, -8.047, 18.96], [-0.824, -6.723, 19.066], [-5.244, -11.972, 19.036], [-2.491, -10.624, 18.989], [-4.131, -14.566, 18.982], [-1.378, -13.219, 19.035], [-3.864, -3.496, 21.088], [-1.105, -2.197, 21.088], [-4.968, -0.898, 21.088], [-2.761, -6.095, 21.088], [-6.624, -4.796, 21.088], [-4.416, -9.993, 21.088], [-1.657, -8.694, 21.088], [-5.52, -7.394, 21.088], [-3.312, -12.592, 21.088], [-0.553, -11.292, 21.088], [-2.209, -15.19, 21.088], [-6.072, -13.891, 21.088], [-5.796, -2.847, 23.139], [-3.037, -1.547, 23.139], [-0.277, -0.248, 23.139], [-4.692, -5.445, 23.139], [-1.933, -4.146, 23.139], [-6.348, -9.343, 23.139], [-3.588, -8.044, 23.139], [-0.829, -6.745, 23.139], [-5.244, -11.942, 23.139], [-2.485, -10.643, 23.139], [-4.14, -14.541, 23.139], [-1.381, -13.241, 23.139]]}, "structure_relaxed_by_DFT": {"cell_angstrom": [[-6.623, 0.0, 0.0], [0.0, -15.592, 0.0], [0.0, 0.0, 28.639]], "elements": ["F", "F", "F", "F", "F", "F", "F", "F", "F", "F", "F", "F", "F", "F", "F", "Zn", "Zn", "Zn", "Zn", "Zn", "Zn", "Zn", "Zn", "Zn", "Zn", "F", "F", "F", "F", "F", "F", "F", "F", "F", "F", "F", "F", "F", "F", "F", "F", "F", "F", "F", "F", "Zn", "Zn", "Zn", "Zn", "Zn", "Zn", "Zn", "Zn", "Zn", "Zn", "F", "F", "F", "F", "F", "F", "F", "F", "F", "F", "F", "F", "F", "F", "F", "F", "F", "F", "F", "F", "Zn", "Zn", "Zn", "Zn", "Zn", "Zn", "Zn", "Zn", "Zn", "Zn", "F", "F", "F", "F", "F", "Au", "Au", "Au", "Au", "Au", "Au", "Au", "Au", "Au", "Au", "Au", "Au", "Au", "Au", "Au", "Au", "Au", "Au", "Au", "Au", "Au", "Au", "Au", "Au", "Au", "Au", "Au", "Au", "Au", "Au", "Au", "Au", "Au", "Au", "Au", "Au", "Au", "Au", "Au", "Au", "Au", "Au", "Au", "Au", "Au", "Au", "Au", "Au"], "positions_angstrom": [[-3.312, -12.477, 5.5], [-3.312, -9.358, 5.5], [-3.312, -6.24, 5.5], [-3.312, -3.122, 5.5], [-3.312, -0.003, 5.5], [-5.395, -10.916, 6.632], [-5.395, -7.797, 6.632], [-5.395, -4.679, 6.632], [-5.395, -1.56, 6.632], [-5.395, -14.034, 6.632], [-1.228, -10.916, 6.632], [-1.228, -7.797, 6.632], [-1.228, -4.679, 6.632], [-1.228, -1.56, 6.632], [-1.228, -14.034, 6.632], [-0.001, -12.475, 6.827], [-0.001, -9.356, 6.827], [-0.001, -6.238, 6.827], [-0.001, -3.12, 6.827], [-0.001, -0.001, 6.827], [-3.312, -10.917, 6.641], [-3.312, -7.799, 6.641], [-3.312, -4.68, 6.641], [-3.312, -1.562, 6.641], [-3.312, -14.036, 6.641], [-3.311, -12.475, 8.071], [-3.311, -9.356, 8.071], [-3.311, -6.238, 8.071], [-3.311, -3.12, 8.071], [-3.311, -0.001, 8.071], [-0.0, -12.474, 8.789], [-0.0, -9.355, 8.789], [-0.0, -6.237, 8.789], [-0.0, -3.119, 8.789], [-0.0, -0.0, 8.789], [-2.005, -10.914, 10.085], [-2.005, -7.796, 10.085], [-2.005, -4.678, 10.085], [-2.005, -1.559, 10.085], [-2.005, -14.033, 10.085], [-4.617, -10.914, 10.085], [-4.617, -7.796, 10.085], [-4.617, -4.678, 10.085], [-4.617, -1.559, 10.085], [-4.617, -14.033, 10.085], [-3.311, -12.474, 10.085], [-3.311, -9.355, 10.085], [-3.311, -6.237, 10.085], [-3.311, -3.118, 10.085], [-3.311, 0.0, 10.085], [0.0, -10.914, 10.085], [0.0, -7.796, 10.085], [0.0, -4.678, 10.085], [0.0, -1.559, 10.085], [0.0, -14.033, 10.085], [-0.001, -12.471, 11.424], [-0.009, -9.35, 11.408], [0.01, -6.238, 11.417], [-0.013, -3.113, 11.416], [0.008, -0.001, 11.408], [-3.313, -12.467, 12.056], [-3.311, -9.337, 12.078], [-3.312, -6.249, 12.069], [-3.312, -3.096, 12.07], [-3.317, -0.01, 12.076], [-5.377, -10.89, 13.51], [-5.371, -7.817, 13.481], [-5.364, -4.634, 13.459], [-5.369, -1.574, 13.525], [-5.358, -14.023, 13.453], [-1.272, -10.903, 13.452], [-1.26, -7.763, 13.53], [-1.265, -4.702, 13.463], [-1.258, -1.52, 13.481], [-1.253, -14.04, 13.505], [-0.005, -12.464, 13.469], [-0.034, -9.346, 13.427], [0.041, -6.224, 13.45], [-0.047, -3.112, 13.446], [0.027, 0.011, 13.428], [-3.323, -10.889, 13.396], [-3.314, -7.798, 13.442], [-3.314, -4.67, 13.373], [-3.315, -1.546, 13.445], [-3.306, -14.042, 13.388], [-3.313, -12.466, 14.539], [-3.284, -9.356, 14.638], [-3.431, -6.214, 14.586], [-3.208, -3.127, 14.593], [-3.348, 0.019, 14.632], [-4.02, -3.545, 16.83], [-0.989, -2.217, 16.67], [-5.107, -0.912, 16.729], [-2.594, -6.079, 16.831], [-6.618, -4.813, 16.582], [-4.601, -10.033, 16.775], [-1.497, -8.71, 16.715], [-5.617, -7.402, 16.679], [-3.322, -12.613, 16.882], [-0.529, -11.332, 16.615], [-2.019, -15.179, 16.769], [-6.089, -13.889, 16.621], [-5.821, -2.887, 18.772], [-3.03, -1.542, 18.629], [-0.266, -0.243, 18.777], [-4.694, -5.51, 18.694], [-1.923, -4.095, 18.692], [-6.361, -9.363, 18.778], [-3.584, -8.067, 18.629], [-0.799, -6.719, 18.771], [-5.273, -11.993, 18.74], [-2.482, -10.606, 18.665], [-4.138, -14.595, 18.674], [-1.354, -13.206, 18.735], [-3.863, -3.5, 20.724], [-1.104, -2.201, 20.724], [-4.967, -0.901, 20.724], [-2.76, -6.099, 20.724], [-6.623, -4.799, 20.724], [-4.415, -9.997, 20.724], [-1.656, -8.697, 20.724], [-5.519, -7.398, 20.724], [-3.312, -12.595, 20.724], [-0.552, -11.296, 20.724], [-2.208, -15.194, 20.724], [-6.071, -13.895, 20.724], [-5.795, -2.85, 22.774], [-3.036, -1.551, 22.774], [-0.276, -0.252, 22.774], [-4.691, -5.449, 22.774], [-1.932, -4.15, 22.774], [-6.347, -9.347, 22.774], [-3.588, -8.048, 22.774], [-0.828, -6.748, 22.774], [-5.243, -11.946, 22.774], [-2.484, -10.646, 22.774], [-4.139, -14.544, 22.774], [-1.38, -13.245, 22.774]]}, "run_times": ["search of a film's placings with PET-MAD (138 atoms): 50 s on 16 vCPUs (Intel Xeon).", "r²SCAN+rVV10 relaxation of a slab, 5 runs (48 to 138 atoms): 53 to 562 s each on 16 vCPUs (AMD EPYC).", "r²SCAN+rVV10 levels of a slab (138 atoms): 98 s on 16 vCPUs (AMD EPYC)."]}